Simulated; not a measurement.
{"subject": "Diffusion of Ca along the Σ5 (210)[001] symmetric tilt boundary of Ir (fcc)", "series": ["Solutes and the host's own atoms diffusing along the Σ5 (210)[001] symmetric tilt boundary of Ir (fcc), in which the moving element changes", "Diffusion of Ca along grain boundaries of Ir (fcc), in which the boundary changes", "Diffusion of Ca along the Σ5 (210)[001] symmetric tilt boundary of metals, in which the host changes"], "method": "Plane-wave PAW r²SCAN, at a cutoff of 570 eV, with no spin–orbit coupling, zero-point energy, tunnelling or entropy. The periodic cell has 150 sites and one defect, 8.6 Å from its images. Its size is fixed, as are the atoms at its second boundary, 13.3 Å away. The perfect crystal's cell has 108 sites, and meshes that are about as dense. A learned potential proposed the defect's forms and the hops between them, some of several atoms at once, within about 4.5 Å of the boundary. An optimiser of ours then relaxed on r²SCAN's forces the forms that might be lowest, and the forms and saddles of the lowest routes, aiming at 0.03 eV/Å, on 5 k-points and with a Gaussian smearing of 0.25 eV. Those runs had no spin. It passed by those of the host's hops that the potential, corrected by the case's DFT results, put about 0.3 eV or more under their route's top. Hops in which atoms pass from site to site in a ring round the cell were left out. Each relaxed hop was traced from end to end, in steps that move no atom by more than about 1 Å, so a short one may have no points but its ends and its top. No frequencies were calculated. Each energy is a single point on 25 k-points, with a search for lower electronic states, extrapolated from a smearing of 0.15 eV. There the program solves a few k-points and interpolates to the rest, and the search's trials take a coarser mesh. The other methods are such single points on r²SCAN's deciding structures, on 25 k-points, scaled to their own volume of Ir: PBEsol (330 eV, lengths × 0.9959) and RPBE (330 eV, lengths × 1.011). Lengths, charges and moments are r²SCAN's. A route is a chain of hops that carries Ca on without end, at least partly along the named direction, and its migration barrier is its highest point over that defect's lowest form. A guest and its vacancy or extra atom travel together, within about half the cell's width, so routes on which they part are left out. Each activation energy counts from the lowest state in its own cell, so where the boundary binds the mover it can have a higher one than the crystal and still carry more. An activation energy adds the cost of forming that defect from the lowest state of Ca in the same cell, with the host's atoms taken from or given to the perfect crystal.", "known_errors": "In random cases without a gap, a second search, twice as hard and on another potential, changed the easiest direction's value by 0.03 eV on average (2% of the mean value), and by over 0.1 eV in 4 of 32, and the other direction's by 0.02 eV on average (1% of the mean value), and by over 0.1 eV in 3 of 32. In tests, mostly of metals' grain boundaries, a new search in a cell of about twice the area changed the easiest direction's value by 0.15 eV on average (8% of the mean value), and by over 0.1 eV in 7 of 12, and the other direction's by 0.13 eV on average (6% of the mean value), and by over 0.1 eV in 3 of 11. One ordered boundary or interface at 0 K isn't a real one, which is more disordered and has many routes.", "lab_check": "This sort missed its lab check, of activation energies in metals. Differences between guests in one metal were off by 0.41 eV, or 148% of their measured size. Differences between metals' self-diffusion were off by 0.50 eV, or 54% of their measured size. Most guests' measurements are of the triple product, which includes segregation, and were compared with the route's top over the guest in the perfect crystal. The median of three of our higher-energy boundaries stood for a polycrystal. Each was taken in its easiest direction, though a real polycrystal needs the harder ones too.", "clean_boundary": {"method": "r²SCAN", "crystal": "fcc", "sigma": 5, "disorientation_deg": 36.87, "energy_J_m2": 1.634, "excess_volume_A": 0.4, "work_of_separation_J_m2": 5.07, "roomiest_hole_radius_A": 2.25, "roomiest_hole_radius_in_the_bulk_A": 1.92, "repeat_in_coincidence_cells": 1, "found_by": "A search of 5,099 trials on interatomic potentials, ranked by the learned PET-MAD, varied the grains' slide, the boundary's number of atoms and its repeat, at the crystal's composition. r²SCAN relaxed the lowest candidates, and this is the lowest of those that ended soundly, or the simplest that ties with it."}, "doubts": ["Some of these results are doubtful; see the notes after them."], "in_the_perfect_crystal": [{"defect": "Ca on a site", "searched": {"PET-MAD": {"starts": 5, "forms": 1}, "r²SCAN": {"forms": 1}}, "forms": [{"form": "A", "Ca": {"neighbours_A": {"Ir": [2.77, 2.77, 2.78, 2.78, 2.78, 2.78, 2.78, 2.78, 2.78, 2.78, 2.78, 2.78]}, "next_atom_beyond_those_A": 3.82, "Voronoi_volume_A3": 15.1, "from_the_nearest_Ir_site_A": 0.0, "Bader_charge_e": 1.21}, "over_the_lowest_form_eV": {"r²SCAN": 0.0}}], "lowest_form_over_the_lowest_state_of_Ca_here_eV": {"r²SCAN": 0.0, "PBEsol": 0.0, "RPBE": 0.0}}, {"defect": "Ca in place of Ir, with one Ir vacancy", "searched": {"PET-MAD": {"starts": 20, "forms": 4, "paths": 8}, "r²SCAN": {"forms": 2, "paths": 2}}, "forms": [{"form": "A", "Ca": {"neighbours_A": {"Ir": [2.7, 2.7, 2.7, 2.7, 2.79, 2.79, 2.9, 2.9, 2.9, 2.9, 3.02]}, "next_atom_beyond_those_A": 3.56, "Voronoi_volume_A3": 17.2, "from_the_nearest_Ir_site_A": 0.31, "Bader_charge_e": 1.25}, "emptiest_Ir_site_before_it_was_emptied": {"neighbours_A": {"Ir": [2.72, 2.72, 2.72, 2.72, 2.72, 2.72, 2.72, 2.72, 2.72, 2.72, 2.72, 2.72]}, "next_atom_beyond_those_A": 3.84, "Voronoi_volume_A3": 14.2}, "nearest_atom_to_that_site_now_A": 2.41, "Ca_to_that_A": 2.41, "over_the_lowest_form_eV": {"r²SCAN": 0.0}}, {"form": "B", "Ca": {"neighbours_A": {"Ir": [2.77, 2.77, 2.77, 2.77, 2.77, 2.78, 2.78, 2.78, 2.78, 2.78, 2.79, 2.79]}, "next_atom_beyond_those_A": 3.81, "Voronoi_volume_A3": 15.2, "from_the_nearest_Ir_site_A": 0.02, "Bader_charge_e": 1.21}, "emptiest_Ir_site_before_it_was_emptied": {"neighbours_A": {"Ir": [2.72, 2.72, 2.72, 2.72, 2.72, 2.72, 2.72, 2.72, 2.72, 2.72, 2.72, 2.72]}, "next_atom_beyond_those_A": 3.84, "Voronoi_volume_A3": 14.2}, "nearest_atom_to_that_site_now_A": 2.63, "Ca_to_that_A": 4.69, "over_the_lowest_form_eV": {"r²SCAN": 0.41}}], "lowest_form_over_the_lowest_state_of_Ca_here_eV": {"r²SCAN": 1.3, "PBEsol": 1.53, "RPBE": 1.19}, "main_hops": [{"hop": 1, "between_forms": ["A", "A"], "atoms_that_move_A": [["Ca", 2.1]], "Ca_at_the_top": {"neighbours_A": {"Ir": [2.56, 2.56, 2.56, 2.56]}, "next_atom_beyond_those_A": 3.03, "Voronoi_volume_A3": 18.8, "Bader_charge_e": 1.26}, "top_over_its_two_ends_eV": {"r²SCAN": [0.65, 0.65]}, "top_over_the_lowest_form_eV": {"r²SCAN": 0.65}}, {"hop": 2, "between_forms": ["A", "B"], "atoms_that_move_A": [["Ir", 2.6]], "Ir_at_the_top": {"neighbours_A": {"Ir": [2.47, 2.47, 2.5, 2.52]}, "next_atom_beyond_those_A": 2.83, "Voronoi_volume_A3": 17.7, "Bader_charge_e": 0.02}, "top_over_its_two_ends_eV": {"r²SCAN": [2.48, 2.07]}, "top_over_the_lowest_form_eV": {"r²SCAN": 2.48}}], "lowest_route_in_any_direction": {"hops_in_a_repeat": 7, "repeat_A": 2.72, "highest_hop": 2, "migration_barrier_eV": {"r²SCAN": 2.48, "PBEsol": 2.62, "RPBE": 2.33}}}, {"defect": "Ca as an interstitial, or on a site beside an interstitial Ir atom", "not_calculated": "The learned potential put this defect's forms, and any routes that it found, over 1 eV above another's."}], "at_the_boundary": [{"defect": "Ca on a site", "searched": {"PET-MAD": {"starts": 26, "forms": 10}, "r²SCAN": {"forms": 1}}, "forms": [{"form": "A", "Ca": {"height_A": 0.03, "neighbours_A": {"Ir": [2.9, 2.91, 2.91, 2.91, 2.91, 2.91, 2.91, 2.91, 2.92, 2.92, 2.94, 2.94]}, "next_atom_beyond_those_A": 3.8, "Voronoi_volume_A3": 18.2, "from_the_nearest_Ir_site_A": 0.03, "Bader_charge_e": 1.31}, "over_the_lowest_form_eV": {"r²SCAN": 0.0}}]}, {"defect": "Ca in place of Ir, with one Ir vacancy", "searched": {"PET-MAD": {"starts": 224, "forms": 220, "paths": 1157}, "r²SCAN": {"forms": 24, "paths": 17, "further_tops_looked_at": 20}}, "forms": [{"form": "A", "Ca": {"height_A": 0.03, "neighbours_A": {"Ir": [2.85, 2.87, 2.87]}, "next_atom_beyond_those_A": 3.21, "Voronoi_volume_A3": 22.0, "from_the_nearest_Ir_site_A": 1.2, "Bader_charge_e": 1.41}, "emptiest_Ir_site_before_it_was_emptied": {"height_A": 1.17, "neighbours_A": {"Ir": [2.41, 2.62, 2.62, 2.62, 2.64, 2.69, 2.69, 2.83, 2.85, 2.85]}, "next_atom_beyond_those_A": 3.68, "Voronoi_volume_A3": 14.9}, "nearest_atom_to_that_site_now_A": 1.21, "Ca_to_that_A": 1.21, "over_the_lowest_form_eV": {"r²SCAN": 0.0}}, {"form": "B", "Ca": {"height_A": 1.02, "neighbours_A": {"Ir": [2.68, 2.79, 2.84, 2.94, 2.99, 3.03, 3.14, 3.16, 3.19, 3.24, 3.34]}, "next_atom_beyond_those_A": 3.5, "Voronoi_volume_A3": 21.1, "from_the_nearest_Ir_site_A": 0.88, "Bader_charge_e": 1.36}, "emptiest_Ir_site_before_it_was_emptied": {"height_A": 0.02, "neighbours_A": {"Ir": [2.8, 2.8, 2.8, 2.8, 2.81, 2.83, 2.85, 2.85, 2.87, 2.87, 2.92, 2.94]}, "next_atom_beyond_those_A": 3.84, "Voronoi_volume_A3": 16.9}, "nearest_atom_to_that_site_now_A": 2.05, "Ca_to_that_A": 2.05, "over_the_lowest_form_eV": {"r²SCAN": 1.65}}, {"form": "C", "Ca": {"height_A": 0.14, "neighbours_A": {"Ir": [2.82, 2.86, 2.87, 2.87, 2.87, 2.92, 2.93, 3.03, 3.09, 3.1, 3.13]}, "next_atom_beyond_those_A": 3.65, "Voronoi_volume_A3": 20.6, "from_the_nearest_Ir_site_A": 0.28, "Bader_charge_e": 1.34}, "emptiest_Ir_site_before_it_was_emptied": {"height_A": 1.84, "neighbours_A": {"Ir": [2.62, 2.69, 2.69, 2.74, 2.74, 2.74, 2.75, 2.77, 2.77, 2.8, 2.8]}, "next_atom_beyond_those_A": 3.74, "Voronoi_volume_A3": 15.5}, "nearest_atom_to_that_site_now_A": 2.52, "Ca_to_that_A": 2.52, "over_the_lowest_form_eV": {"r²SCAN": 1.82}}, {"form": "D", "Ca": {"height_A": 1.58, "neighbours_A": {"Ir": [2.78, 2.78, 2.81, 2.89, 2.89, 2.93, 2.94, 2.98, 3.06, 3.1, 3.4]}, "next_atom_beyond_those_A": 3.6, "Voronoi_volume_A3": 19.6, "from_the_nearest_Ir_site_A": 0.35, "Bader_charge_e": 1.32}, "emptiest_Ir_site_before_it_was_emptied": {"height_A": 2.81, "neighbours_A": {"Ir": [2.62, 2.62, 2.71, 2.71, 2.71, 2.72, 2.73, 2.74, 2.74, 2.74, 2.74, 2.94]}, "next_atom_beyond_those_A": 3.82, "Voronoi_volume_A3": 14.3}, "nearest_atom_to_that_site_now_A": 2.44, "Ca_to_that_A": 2.72, "over_the_lowest_form_eV": {"r²SCAN": 2.36}}, {"form": "E", "Ca": {"height_A": 1.33, "neighbours_A": {"Ir": [2.74, 2.74, 2.79, 2.8, 2.8, 2.9, 2.98, 2.98, 3.07, 3.07, 3.23, 3.26]}, "next_atom_beyond_those_A": 3.55, "Voronoi_volume_A3": 17.9, "from_the_nearest_Ir_site_A": 0.52, "Bader_charge_e": 1.3}, "emptiest_Ir_site_before_it_was_emptied": {"height_A": 2.81, "neighbours_A": {"Ir": [2.62, 2.62, 2.71, 2.71, 2.71, 2.72, 2.73, 2.74, 2.74, 2.74, 2.74, 2.94]}, "next_atom_beyond_those_A": 3.82, "Voronoi_volume_A3": 14.3}, "nearest_atom_to_that_site_now_A": 2.51, "Ca_to_that_A": 4.81, "over_the_lowest_form_eV": {"r²SCAN": 2.37}}, {"form": "F", "Ca": {"height_A": 2.1, "neighbours_A": {"Ir": [2.67, 2.77, 2.81, 2.98, 2.99, 3.02, 3.03, 3.1, 3.17, 3.31, 3.38]}, "next_atom_beyond_those_A": 3.49, "Voronoi_volume_A3": 20.0, "from_the_nearest_Ir_site_A": 1.11, "Bader_charge_e": 1.34}, "emptiest_Ir_site_before_it_was_emptied": {"height_A": 1.23, "neighbours_A": {"Ir": [2.41, 2.62, 2.62, 2.63, 2.64, 2.69, 2.69, 2.81, 2.87, 2.87]}, "next_atom_beyond_those_A": 3.68, "Voronoi_volume_A3": 15.0}, "nearest_atom_to_that_site_now_A": 1.66, "Ca_to_that_A": 1.72, "host_atoms_well_off_their_sites": 3, "over_the_lowest_form_eV": {"r²SCAN": 2.84}}, {"form": "G", "Ca": {"height_A": 1.18, "neighbours_A": {"Ir": [2.74, 2.79, 2.81, 2.94, 3.0, 3.02, 3.03, 3.05, 3.15, 3.23, 3.38, 3.39, 3.46, 3.5, 3.52, 3.53]}, "next_atom_beyond_those_A": 3.93, "Voronoi_volume_A3": 19.6, "from_the_nearest_Ir_site_A": 0.89, "Bader_charge_e": 1.35}, "emptiest_Ir_site_before_it_was_emptied": {"height_A": 2.81, "neighbours_A": {"Ir": [2.62, 2.62, 2.71, 2.71, 2.71, 2.72, 2.73, 2.74, 2.74, 2.74, 2.74, 2.94]}, "next_atom_beyond_those_A": 3.82, "Voronoi_volume_A3": 14.3}, "nearest_atom_to_that_site_now_A": 2.01, "Ca_to_that_A": 4.53, "host_atoms_well_off_their_sites": 1, "over_the_lowest_form_eV": {"r²SCAN": 2.88}}, {"form": "H", "Ca": {"height_A": 2.5, "neighbours_A": {"Ir": [2.73, 2.8, 2.8, 2.81, 2.84, 2.86, 2.9, 2.96, 2.99, 3.03, 3.06, 3.13, 3.15, 3.43]}, "next_atom_beyond_those_A": 4.08, "Voronoi_volume_A3": 17.2, "from_the_nearest_Ir_site_A": 0.45, "Bader_charge_e": 1.29}, "emptiest_Ir_site_before_it_was_emptied": {"height_A": 0.02, "neighbours_A": {"Ir": [2.8, 2.8, 2.8, 2.8, 2.81, 2.83, 2.85, 2.85, 2.87, 2.87, 2.92, 2.94]}, "next_atom_beyond_those_A": 3.84, "Voronoi_volume_A3": 16.9}, "nearest_atom_to_that_site_now_A": 1.64, "Ca_to_that_A": 4.4, "host_atoms_well_off_their_sites": 1, "over_the_lowest_form_eV": {"r²SCAN": 3.68}}], "lowest_form_over_the_lowest_state_of_Ca_here_eV": {"r²SCAN": 0.0, "PBEsol": 0.0, "RPBE": 0.0}, "main_hops": [{"hop": 1, "between_forms": ["B", "C"], "atoms_that_move_A": [["Ca", 1.77]], "Ca_at_the_top": {"height_A": 0.49, "neighbours_A": {"Ir": [2.68, 2.71, 2.81, 2.82, 2.91, 2.98, 3.15, 3.19]}, "next_atom_beyond_those_A": 3.43, "Voronoi_volume_A3": 21.8, "Bader_charge_e": 1.36}, "top_over_its_two_ends_eV": {"r²SCAN": [0.36, 0.19]}, "top_over_the_lowest_form_eV": {"r²SCAN": 2.01}}, {"hop": 2, "between_forms": ["one that isn't listed", "B"], "atoms_that_move_A": [["Ir", 3.06]], "Ir_at_the_top": {"height_A": 0.26, "neighbours_A": {"Ir": [2.51, 2.59, 2.7, 2.75, 2.77, 2.79, 3.04], "Ca": [2.86]}, "next_atom_beyond_those_A": 3.37, "Voronoi_volume_A3": 19.1, "Bader_charge_e": -0.1}, "top_over_the_lowest_form_eV": {"r²SCAN": 3.28}}, {"hop": 3, "between_forms": ["one that isn't listed", "G"], "atoms_that_move_A": [["Ir", 1.91], ["Ir", 1.57]], "Ir_at_the_top": {"height_A": 1.64, "neighbours_A": {"Ir": [2.51, 2.51, 2.52, 2.59, 2.59, 2.77]}, "next_atom_beyond_those_A": 3.1, "Voronoi_volume_A3": 16.8, "Bader_charge_e": -0.05}, "top_over_the_lowest_form_eV": {"r²SCAN": 3.3}}, {"hop": 4, "between_forms": ["G", "E"], "atoms_that_move_A": [["Ir", 1.72]], "Ir_at_the_top": {"height_A": 0.57, "neighbours_A": {"Ir": [2.37, 2.46, 2.51, 2.65]}, "next_atom_beyond_those_A": 2.91, "Voronoi_volume_A3": 16.3, "Bader_charge_e": -0.07}, "top_over_its_two_ends_eV": {"r²SCAN": [0.49, 1.0]}, "top_over_the_lowest_form_eV": {"r²SCAN": 3.37}}, {"hop": 5, "between_forms": ["H", "D"], "atoms_that_move_A": [["Ca", 2.3], ["Ir", 1.85]], "Ca_at_the_top": {"height_A": 2.41, "neighbours_A": {"Ir": [2.69, 2.74, 2.76, 2.79, 2.85, 2.87, 2.91, 3.02, 3.17, 3.21, 3.3, 3.31, 3.35, 3.36]}, "next_atom_beyond_those_A": 4.03, "Voronoi_volume_A3": 18.3, "Bader_charge_e": 1.3}, "top_over_its_two_ends_eV": {"r²SCAN": [0.21, 1.53]}, "top_over_the_lowest_form_eV": {"r²SCAN": 3.89}}, {"hop": 6, "between_forms": ["one that isn't listed", "one that isn't listed"], "atoms_that_move_A": [["Ir", 2.82]], "Ir_at_the_top": {"height_A": 0.91, "neighbours_A": {"Ir": [2.57, 2.6, 2.65, 2.75, 2.78, 2.94, 3.2], "Ca": [3.17]}, "next_atom_beyond_those_A": 3.25, "Voronoi_volume_A3": 20.0, "Bader_charge_e": -0.03}, "top_over_the_lowest_form_eV": {"r²SCAN": 4.37}}, {"hop": 7, "between_forms": ["H", "F"], "atoms_that_move_A": [["Ir", 2.94], ["Ir", 1.51], ["Ir", 1.29], ["Ir", 0.9]], "Ir_at_the_top": {"height_A": 0.87, "neighbours_A": {"Ir": [2.37, 2.42, 2.52, 2.6, 2.79], "Ca": [2.94]}, "next_atom_beyond_those_A": 3.01, "Voronoi_volume_A3": 16.5, "Bader_charge_e": -0.14}, "top_over_its_two_ends_eV": {"r²SCAN": [0.76, 1.6]}, "top_over_the_lowest_form_eV": {"r²SCAN": 4.44}}], "lowest_route_along_[001]": {"hops_in_a_repeat": 26, "repeat_A": {"[001]": 3.85, "[1-20]": 0.0}, "highest_hop": 4, "migration_barrier_eV": {"r²SCAN": 3.37, "PBEsol": 3.58, "RPBE": 3.2}}, "lowest_route_along_[1-20]": {"highest_hop": 7, "migration_barrier_eV": {"r²SCAN": 4.44, "PBEsol": 4.7, "RPBE": 4.17}}}, {"defect": "Ca as an interstitial, or on a site beside an interstitial Ir atom", "searched": {"PET-MAD": {"starts": 156, "forms": 83, "paths": 2143}, "r²SCAN": {"forms": 33, "paths": 26, "further_tops_looked_at": 54}}, "forms": [{"form": "A", "Ca": {"height_A": 0.03, "neighbours_A": {"Ir": [2.83, 2.83, 2.85, 2.92, 2.93, 2.93, 2.95, 2.96, 2.96, 3.02, 3.05, 3.05, 3.05]}, "next_atom_beyond_those_A": 3.73, "Voronoi_volume_A3": 18.2, "from_the_nearest_Ir_site_A": 0.11, "Bader_charge_e": 1.31}, "Ir_atom_farthest_off_a_site": {"height_A": 0.08, "neighbours_A": {"Ir": [2.4, 2.43, 2.52, 2.53, 2.54, 2.56, 2.58, 2.76], "Ca": [2.83]}, "next_atom_beyond_those_A": 3.1, "Voronoi_volume_A3": 13.2, "from_the_nearest_Ir_site_A": 2.14}, "Ca_to_that_A": 2.83, "host_atoms_well_off_their_sites": 1, "over_the_lowest_form_eV": {"r²SCAN": 0.0}}, {"form": "B", "Ca": {"height_A": 1.08, "neighbours_A": {"Ir": [2.53, 2.6, 2.61, 2.64, 2.85, 2.85, 2.86, 2.9, 3.08, 3.18]}, "next_atom_beyond_those_A": 3.34, "Voronoi_volume_A3": 16.7, "from_the_nearest_Ir_site_A": 0.53, "Bader_charge_e": 1.22}, "Ir_atom_farthest_off_a_site": {"height_A": 0.14, "neighbours_A": {"Ir": [2.37, 2.43, 2.52, 2.58, 2.6, 2.61, 2.8, 2.92, 2.99], "Ca": [2.64]}, "next_atom_beyond_those_A": 3.44, "Voronoi_volume_A3": 13.7, "from_the_nearest_Ir_site_A": 2.05}, "Ca_to_that_A": 2.64, "host_atoms_well_off_their_sites": 1, "over_the_lowest_form_eV": {"r²SCAN": 1.81}}, {"form": "C", "Ca": {"height_A": 0.03, "neighbours_A": {"Ir": [2.9, 3.01, 3.02, 3.04, 3.08, 3.08, 3.09, 3.1, 3.17, 3.2, 3.25, 3.5]}, "next_atom_beyond_those_A": 3.86, "Voronoi_volume_A3": 22.6, "from_the_nearest_Ir_site_A": 1.31, "Bader_charge_e": 1.42}, "Ir_atom_farthest_off_a_site": {"height_A": 0.0, "neighbours_A": {"Ir": [2.39, 2.45, 2.51, 2.51, 2.54, 2.55, 2.64, 2.68]}, "next_atom_beyond_those_A": 3.1, "Voronoi_volume_A3": 13.7, "from_the_nearest_Ir_site_A": 2.09}, "Ca_to_that_A": 3.1, "host_atoms_well_off_their_sites": 3, "over_the_lowest_form_eV": {"r²SCAN": 2.17}}, {"form": "D", "Ca": {"height_A": 1.58, "neighbours_A": {"Ir": [2.59, 2.66, 2.67, 2.79, 2.87, 2.89, 2.96, 3.1, 3.26]}, "next_atom_beyond_those_A": 3.33, "Voronoi_volume_A3": 18.7, "from_the_nearest_Ir_site_A": 1.1, "Bader_charge_e": 1.28}, "Ir_atom_farthest_off_a_site": {"height_A": 0.3, "neighbours_A": {"Ir": [2.48, 2.49, 2.57, 2.57, 2.61, 2.72, 2.74, 2.81, 2.89], "Ca": [2.66]}, "next_atom_beyond_those_A": 3.47, "Voronoi_volume_A3": 14.2, "from_the_nearest_Ir_site_A": 2.05}, "Ca_to_that_A": 2.66, "host_atoms_well_off_their_sites": 2, "over_the_lowest_form_eV": {"r²SCAN": 2.23}}, {"form": "E", "Ca": {"height_A": 0.08, "neighbours_A": {"Ir": [2.81, 2.85, 2.87, 2.89, 2.94, 2.99, 3.02, 3.03, 3.1, 3.17, 3.29, 3.36, 3.38, 3.5]}, "next_atom_beyond_those_A": 3.56, "Voronoi_volume_A3": 20.0, "from_the_nearest_Ir_site_A": 0.46, "Bader_charge_e": 1.36}, "Ir_atom_farthest_off_a_site": {"height_A": 0.1, "neighbours_A": {"Ir": [2.38, 2.46, 2.49, 2.55, 2.57, 2.61, 2.63, 2.64]}, "next_atom_beyond_those_A": 3.03, "Voronoi_volume_A3": 13.6, "from_the_nearest_Ir_site_A": 2.12}, "Ca_to_that_A": 3.03, "host_atoms_well_off_their_sites": 4, "over_the_lowest_form_eV": {"r²SCAN": 2.92}}, {"form": "F", "Ca": {"height_A": 1.23, "neighbours_A": {"Ir": [2.62, 2.7, 2.72, 2.76, 2.81, 2.81, 3.0, 3.1, 3.16, 3.28]}, "next_atom_beyond_those_A": 3.38, "Voronoi_volume_A3": 18.4, "from_the_nearest_Ir_site_A": 0.98, "Bader_charge_e": 1.28}, "Ir_atom_farthest_off_a_site": {"height_A": 0.12, "neighbours_A": {"Ir": [2.38, 2.44, 2.49, 2.56, 2.59, 2.6, 2.81, 2.86], "Ca": [2.81]}, "next_atom_beyond_those_A": 3.12, "Voronoi_volume_A3": 13.9, "from_the_nearest_Ir_site_A": 2.07}, "Ca_to_that_A": 2.81, "host_atoms_well_off_their_sites": 3, "over_the_lowest_form_eV": {"r²SCAN": 2.96}}], "main_hops": [{"hop": 1, "between_forms": ["E", "one that isn't listed"], "atoms_that_move_A": [["Ir", 1.47], ["Ir", 1.28], ["Ir", 0.98], ["Ir", 0.88]], "Ir_at_the_top": {"height_A": 0.82, "neighbours_A": {"Ir": [2.48, 2.5, 2.59, 2.59, 2.65, 2.68, 2.7, 2.88, 3.01]}, "next_atom_beyond_those_A": 3.17, "Voronoi_volume_A3": 15.1, "Bader_charge_e": 0.0}, "top_over_the_lowest_form_eV": {"r²SCAN": 3.01}}, {"hop": 2, "between_forms": ["E", "C"], "atoms_that_move_A": [["Ir", 1.72], ["Ir", 1.44], ["Ca", 0.87]], "Ca_at_the_top": {"height_A": 0.08, "neighbours_A": {"Ir": [2.83, 2.85, 2.87, 2.93, 2.94, 2.97, 3.01, 3.02, 3.21, 3.26, 3.39, 3.4, 3.41, 3.54]}, "next_atom_beyond_those_A": 3.64, "Voronoi_volume_A3": 20.5, "Bader_charge_e": 1.37}, "top_over_its_two_ends_eV": {"r²SCAN": [0.12, 0.87]}, "top_over_the_lowest_form_eV": {"r²SCAN": 3.04}}, {"hop": 3, "between_forms": ["B", "D"], "atoms_that_move_A": [["Ir", 2.12], ["Ca", 1.78], ["Ir", 0.81]], "Ca_at_the_top": {"height_A": 1.27, "neighbours_A": {"Ir": [2.55, 2.61, 2.65, 2.78, 2.81, 2.82, 2.83, 2.83]}, "next_atom_beyond_those_A": 3.13, "Voronoi_volume_A3": 16.8, "Bader_charge_e": 1.22}, "top_over_its_two_ends_eV": {"r²SCAN": [1.42, 1.0]}, "top_over_the_lowest_form_eV": {"r²SCAN": 3.22}}, {"hop": 4, "between_forms": ["B", "F"], "atoms_that_move_A": [["Ir", 1.69], ["Ir", 1.12]], "Ir_at_the_top": {"height_A": 1.0, "neighbours_A": {"Ir": [2.41, 2.46, 2.63, 2.66, 2.7, 2.81, 2.95, 3.06], "Ca": [2.66]}, "next_atom_beyond_those_A": 3.43, "Voronoi_volume_A3": 15.9, "Bader_charge_e": -0.14}, "top_over_its_two_ends_eV": {"r²SCAN": [1.44, 0.28]}, "top_over_the_lowest_form_eV": {"r²SCAN": 3.24}}], "lowest_route_along_[001]": {"hops_in_a_repeat": 13, "repeat_A": {"[001]": 3.85, "[1-20]": 0.0}, "highest_hop": 2, "migration_barrier_eV": {"r²SCAN": 3.04, "PBEsol": 3.32, "RPBE": 2.75}}, "lowest_route_along_[1-20]": {"hops_in_a_repeat": 7, "repeat_A": {"[001]": 1.92, "[1-20]": 4.3}, "highest_hop": 4, "migration_barrier_eV": {"r²SCAN": 3.24, "PBEsol": 3.33, "RPBE": 3.06}}}], "result": {"in the perfect crystal": {"carried_in_r²SCAN_by": "Ca in place of Ir, with one Ir vacancy", "activation_energy_eV": {"r²SCAN": 3.78, "PBEsol": 4.15, "RPBE": 3.52}}, "along [001]": {"carried_in_r²SCAN_by": "Ca in place of Ir, with one Ir vacancy", "activation_energy_eV": {"r²SCAN": 3.37, "PBEsol": 3.58, "RPBE": 3.2}}, "along [1-20]": {"carried_in_r²SCAN_by": "Ca in place of Ir, with one Ir vacancy", "activation_energy_eV": {"r²SCAN": 4.44, "PBEsol": 4.7, "RPBE": 4.17}}, "segregation_energy_eV_negative_if_bound": {"r²SCAN": -2.26, "PBEsol": -2.15, "RPBE": -2.26}, "easiest_top_over_the_lowest_state_in_the_perfect_crystal_eV": {"r²SCAN": 1.11, "PBEsol": 1.44, "RPBE": 0.94}, "easiest_direction_less_the_perfect_crystal_eV": {"r²SCAN": -0.41, "PBEsol": -0.57, "RPBE": -0.31}, "agreement": "The methods agree on the sign. In r²SCAN, PBEsol and RPBE the activation energy is lower along the boundary. They span 0.26 eV, or 46% of the largest.", "with_the_segregation_energy_counted": {"about": "That difference plus the segregation energy is the change in the activation energy of the flux of Ca, while it's dilute and in equilibrium with the perfect crystal. A strongly bound one soon fills its sites, and then gains less.", "easiest_direction_less_the_perfect_crystal_eV": {"r²SCAN": -2.68, "PBEsol": -2.71, "RPBE": -2.58}, "agreement": "The methods agree on the sign. In r²SCAN, PBEsol and RPBE that flux has a lower activation energy along the boundary. They span 0.13 eV, or 5% of the largest."}, "log10_rates": {"about": "The common logarithm of (kT/h) exp(−E/kT), per second, with that activation energy as E. The prefactor is assumed, and entropies and correlation are left out, so it may be off by a few powers of ten.", "at_100_C": {"easiest direction": {"r²SCAN": -32.6, "PBEsol": -35.5, "RPBE": -30.3, "spread": 5.2}, "perfect crystal": {"r²SCAN": -38.2, "PBEsol": -43.2, "RPBE": -34.7, "spread": 8.5}}, "at_400_C": {"easiest direction": {"r²SCAN": -12.1, "PBEsol": -13.7, "RPBE": -10.8, "spread": 2.9}, "perfect crystal": {"r²SCAN": -15.2, "PBEsol": -17.9, "RPBE": -13.2, "spread": 4.7}}}}, "structures": {"of": "Ca in place of Ir, with one Ir vacancy, at the boundary, relaxed in r²SCAN", "cell_A": [[9.6125, 4.2988, 0.0], [0.0, 8.5976, 0.0], [0.0, 0.0, 26.6006]], "boundary_at_z_A": 13.3, "symbols": "Ir Ir Ir Ir Ir Ir Ir Ir Ir Ir Ir Ir Ir Ir Ir Ir Ir Ir Ir Ir Ir Ir Ir Ir Ir Ir Ir Ir Ir Ir Ir Ir Ir Ir Ir Ir Ir Ir Ir Ir Ir Ir Ir Ir Ir Ir Ir Ir Ir Ir Ir Ir Ir Ir Ir Ir Ir Ir Ir Ir Ir Ir Ir Ir Ir Ir Ir Ir Ir Ir Ir Ir Ir Ir Ir Ir Ir Ir Ir Ir Ir Ir Ir Ir Ir Ir Ir Ir Ir Ir Ir Ir Ir Ir Ir Ir Ir Ir Ir Ir Ir Ir Ir Ir Ir Ir Ir Ir Ir Ir Ir Ir Ir Ir Ir Ir Ir Ir Ir Ir Ir Ir Ir Ir Ir Ir Ir Ir Ir Ir Ir Ir Ir Ir Ir Ir Ir Ir Ir Ir Ir Ir Ir Ir Ir Ir Ir Ir Ca", "lowest_form_A": [[3.84, 0.48, 1.17], [3.84, 3.02, 1.84], [3.84, 3.0, 24.7], [3.84, 0.45, 25.37], [1.92, 2.21, 26.58], [5.77, 4.78, 1.17], [5.77, 7.32, 1.84], [5.77, 7.3, 24.7], [5.77, 4.75, 25.37], [3.84, 6.51, 26.58], [7.69, 9.08, 1.17], [7.69, 11.62, 1.84], [7.69, 11.59, 24.7], [7.69, 9.05, 25.37], [5.77, 10.81, 26.58], [9.61, 4.78, 1.17], [9.61, 7.32, 1.84], [9.61, 7.3, 24.7], [9.61, 4.75, 25.37], [7.69, 6.51, 26.58], [11.54, 9.08, 1.17], [11.54, 11.62, 1.84], [11.54, 11.59, 24.7], [11.54, 9.05, 25.37], [9.61, 10.81, 26.58], [1.92, 1.3, 2.76], [1.92, 3.86, 3.65], [3.84, 2.16, 4.46], [1.92, 0.44, 5.33], [1.92, 3.02, 6.26], [3.84, 1.31, 7.02], [3.84, 3.88, 7.94], [1.92, 2.19, 8.85], [3.84, 0.48, 9.6], [1.92, 1.3, 11.39], [3.79, 3.02, 10.59], [4.04, 1.96, 13.27], [1.92, 1.28, 15.15], [3.79, 3.01, 15.94], [3.84, 0.46, 16.93], [1.92, 2.17, 17.69], [3.84, 3.87, 18.6], [3.84, 1.29, 19.52], [1.92, 3.0, 20.28], [1.92, 0.42, 21.2], [3.84, 2.14, 22.08], [1.92, 3.83, 22.89], [1.92, 1.27, 23.78], [3.84, 5.6, 2.76], [3.84, 8.16, 3.65], [5.77, 6.46, 4.46], [3.85, 4.73, 5.34], [3.85, 7.31, 6.24], [5.78, 5.61, 7.03], [5.77, 8.19, 7.92], [3.84, 6.46, 8.81], [5.76, 4.75, 9.6], [5.78, 7.33, 10.48], [3.88, 5.61, 11.39], [3.88, 8.15, 12.05], [5.78, 6.38, 13.27], [3.88, 8.14, 14.49], [3.89, 5.6, 15.15], [5.78, 7.32, 16.06], [5.76, 4.73, 16.94], [3.84, 6.44, 17.73], [5.77, 8.17, 18.62], [5.78, 5.59, 19.5], [3.85, 7.29, 20.3], [3.85, 4.71, 21.2], [5.77, 6.43, 22.08], [3.85, 8.13, 22.89], [3.84, 5.57, 23.78], [5.77, 9.9, 2.75], [5.77, 12.46, 3.65], [7.69, 10.76, 4.46], [5.76, 9.03, 5.33], [5.76, 11.62, 6.23], [7.68, 9.91, 7.03], [7.69, 12.49, 7.92], [5.76, 10.76, 8.78], [7.7, 9.05, 9.6], [7.68, 11.63, 10.48], [5.79, 9.9, 11.37], [5.76, 12.43, 12.06], [7.68, 10.68, 13.27], [5.76, 12.42, 14.48], [5.79, 9.89, 15.17], [7.68, 11.62, 16.06], [7.7, 9.03, 16.94], [5.76, 10.75, 17.76], [7.69, 12.47, 18.62], [7.68, 9.89, 19.5], [5.76, 11.6, 20.31], [5.76, 9.01, 21.21], [7.69, 10.73, 22.08], [5.77, 12.44, 22.89], [5.77, 9.88, 23.79], [7.69, 5.6, 2.75], [7.69, 8.16, 3.65], [9.61, 6.46, 4.46], [7.69, 4.73, 5.33], [7.7, 7.32, 6.23], [9.62, 5.61, 7.02], [9.62, 8.18, 7.94], [7.7, 6.46, 8.78], [9.62, 4.77, 9.6], [9.66, 7.32, 10.59], [7.66, 5.6, 11.37], [7.7, 8.13, 12.06], [9.42, 6.25, 13.27], [7.7, 8.12, 14.48], [7.67, 5.59, 15.17], [9.66, 7.31, 15.95], [9.62, 4.76, 16.93], [7.7, 6.45, 17.76], [9.62, 8.17, 18.6], [9.62, 5.59, 19.52], [7.7, 7.3, 20.31], [7.69, 4.71, 21.21], [9.61, 6.44, 22.08], [7.69, 8.14, 22.89], [7.69, 5.58, 23.79], [9.61, 9.9, 2.76], [9.61, 12.46, 3.65], [11.54, 10.75, 4.48], [9.61, 9.03, 5.34], [9.61, 11.61, 6.24], [11.54, 9.9, 7.05], [11.54, 12.49, 7.92], [9.62, 10.76, 8.81], [11.54, 9.05, 9.7], [11.53, 11.58, 10.54], [9.57, 9.91, 11.39], [9.57, 12.45, 12.05], [11.54, 11.05, 13.26], [9.57, 12.44, 14.49], [9.57, 9.9, 15.15], [11.54, 11.57, 16.0], [11.54, 9.03, 16.84], [9.62, 10.74, 17.73], [11.54, 12.47, 18.62], [11.54, 9.88, 19.49], [9.61, 11.59, 20.3], [9.61, 9.01, 21.2], [11.54, 10.73, 22.06], [9.61, 12.43, 22.89], [9.61, 9.87, 23.78], [1.92, 3.9, 13.27]], "top_of_the_easiest_route_A": [[3.84, 0.48, 1.17], [3.84, 3.02, 1.84], [3.84, 3.0, 24.7], [3.84, 0.45, 25.37], [1.92, 2.21, 26.58], [5.77, 4.78, 1.17], [5.77, 7.32, 1.84], [5.77, 7.3, 24.7], [5.77, 4.75, 25.37], [3.84, 6.51, 26.58], [7.69, 9.08, 1.17], [7.69, 11.62, 1.84], [7.69, 11.59, 24.7], [7.69, 9.05, 25.37], [5.77, 10.81, 26.58], [9.61, 4.78, 1.17], [9.61, 7.32, 1.84], [9.61, 7.3, 24.7], [9.61, 4.75, 25.37], [7.69, 6.51, 26.58], [11.54, 9.08, 1.17], [11.54, 11.62, 1.84], [11.54, 11.59, 24.7], [11.54, 9.05, 25.37], [9.61, 10.81, 26.58], [1.92, 1.29, 2.77], [1.92, 3.86, 3.64], [3.84, 2.15, 4.45], [1.91, 0.42, 5.33], [1.91, 3.0, 6.23], [3.83, 1.29, 7.02], [3.83, 3.86, 7.91], [1.9, 2.14, 8.77], [3.8, 0.41, 9.62], [3.85, 2.97, 10.5], [1.86, 1.3, 11.34], [1.89, 3.79, 12.05], [4.0, 2.43, 13.19], [1.97, 3.93, 14.48], [3.85, 3.06, 16.03], [3.86, 0.45, 16.91], [1.94, 2.15, 17.72], [3.86, 3.88, 18.63], [3.86, 1.29, 19.5], [1.94, 3.0, 20.31], [1.93, 0.42, 21.2], [3.86, 2.13, 22.07], [1.93, 3.83, 22.88], [1.93, 1.28, 23.79], [3.84, 5.6, 2.75], [3.84, 8.15, 3.64], [5.76, 6.45, 4.45], [3.83, 4.72, 5.33], [3.84, 7.3, 6.24], [5.74, 5.59, 7.02], [5.75, 8.17, 7.92], [3.8, 6.45, 8.8], [5.75, 4.74, 9.58], [5.66, 7.29, 10.55], [3.78, 5.56, 11.36], [5.95, 6.21, 13.21], [4.72, 8.29, 13.87], [3.89, 5.76, 15.05], [5.79, 7.33, 16.1], [5.79, 4.8, 16.95], [3.84, 6.48, 17.7], [5.79, 8.17, 18.64], [5.78, 5.6, 19.54], [3.85, 7.3, 20.3], [3.86, 4.72, 21.21], [5.77, 6.44, 22.09], [3.85, 8.14, 22.89], [3.85, 5.58, 23.79], [5.76, 9.89, 2.75], [5.76, 12.45, 3.64], [7.68, 10.75, 4.45], [5.77, 9.02, 5.34], [5.76, 11.6, 6.22], [7.69, 9.89, 7.02], [7.67, 12.46, 7.92], [5.75, 10.73, 8.8], [7.66, 9.04, 9.58], [7.73, 11.57, 10.49], [5.75, 9.82, 11.46], [5.83, 12.43, 12.01], [7.69, 10.66, 13.22], [5.82, 12.5, 14.49], [5.83, 10.01, 15.23], [7.7, 11.65, 16.12], [7.7, 9.08, 16.96], [5.78, 10.76, 17.77], [7.7, 12.49, 18.65], [7.71, 9.9, 19.53], [5.78, 11.6, 20.32], [5.78, 9.01, 21.21], [7.7, 10.74, 22.09], [5.77, 12.44, 22.9], [5.77, 9.88, 23.79], [7.69, 5.59, 2.75], [7.68, 8.15, 3.64], [9.6, 6.45, 4.45], [7.67, 4.72, 5.34], [7.67, 7.3, 6.22], [9.59, 5.59, 7.02], [9.6, 8.17, 7.91], [7.66, 6.45, 8.78], [9.62, 4.72, 9.58], [9.58, 7.3, 10.47], [7.7, 5.55, 11.35], [7.67, 8.12, 12.03], [9.46, 6.47, 13.18], [7.7, 8.15, 14.48], [7.76, 5.6, 15.14], [9.67, 7.3, 16.01], [9.65, 4.75, 16.91], [7.73, 6.46, 17.75], [9.63, 8.17, 18.62], [9.63, 5.6, 19.51], [7.7, 7.3, 20.3], [7.7, 4.72, 21.22], [9.62, 6.44, 22.08], [7.7, 8.14, 22.89], [7.69, 5.58, 23.8], [9.61, 9.9, 2.75], [9.6, 12.45, 3.64], [11.53, 10.75, 4.46], [9.6, 9.02, 5.33], [9.6, 11.6, 6.23], [11.53, 9.9, 7.03], [11.52, 12.47, 7.93], [9.63, 10.75, 8.8], [11.52, 9.06, 9.6], [12.97, 12.26, 11.96], [9.64, 9.89, 11.36], [9.73, 12.36, 12.0], [11.44, 10.61, 13.22], [9.48, 12.34, 14.43], [9.59, 9.87, 15.13], [11.51, 11.54, 16.06], [11.55, 9.01, 16.95], [9.63, 10.75, 17.76], [11.55, 12.48, 18.59], [11.55, 9.9, 19.54], [9.62, 11.61, 20.31], [9.62, 9.02, 21.22], [11.54, 10.74, 22.09], [9.62, 12.44, 22.89], [9.62, 9.88, 23.79], [2.12, 1.01, 14.56]]}, "notes_on_the_results": {"doubts": ["For Ca in place of Ir, with one Ir vacancy, at the boundary: its highest hop along [1-20] moves 4 atoms at once, by 6.6 Å in all, in a cell only 8.6 Å wide, so its barrier may depend on that width.", "For Ca as an interstitial, or on a site beside an interstitial Ir atom, at the boundary: in this narrow cell it can travel through its periodic image, by a closed row of displaced atoms or by leaving a part of itself behind, which is no lone defect's route. Such forms, and the hops whose proposed paths do so, were set aside. "]}, "run_times": ["search for forms and paths on the learned potential PET-MAD, 44 runs (107 to 151 atoms): 2 to 3,584 s each on 8 vCPUs (AMD EPYC, Intel Xeon).", "search for forms and paths on the learned potential PET-MAD, 3 runs (149 to 151 atoms): 2,739 to 5,673 s each on 16 vCPUs (AMD EPYC, Intel Xeon).", "force constants on the learned potential PET-MAD, from which DFT's optimiser starts, 41 runs (149 to 151 atoms): 42 to 337 s each on 8 vCPUs (AMD EPYC, AMD EPYC 9755, Intel Xeon).", "r²SCAN relaxations of forms, paths and saddles in the DFT code, 50 runs (149 to 151 atoms): 16 to 265 s each on one H100.", "r²SCAN single point, with a search for lower electronic states, in the DFT code, 31 runs (107 to 151 atoms): 41 to 90 s each on one H100.", "PBEsol stresses of the perfect crystal, for its lattice, in the DFT code (1 atoms): 5 s on 16 vCPUs (AMD EPYC).", "PBEsol single point, with a search for lower electronic states, in the DFT code, 9 runs (149 to 151 atoms): 24 to 37 s each on one H100.", "RPBE stresses of the perfect crystal, for its lattice, in the DFT code (1 atoms): 5 s on 16 vCPUs (AMD EPYC).", "RPBE single point, with a search for lower electronic states, in the DFT code, 9 runs (149 to 151 atoms): 26 to 39 s each on one H100.", "r²SCAN single point, with a search for lower electronic states, in the DFT code, 2 runs (108 to 150 atoms): 49 to 64 s each on one H200.", "PBEsol single point, with a search for lower electronic states, in the DFT code (150 atoms): 23 s on one H200.", "RPBE single point, with a search for lower electronic states, in the DFT code (150 atoms): 28 s on one H200.", "r²SCAN relaxations of forms, paths and saddles in the DFT code, 5 runs (107 to 108 atoms): 399 to 897 s each on 8 vCPUs (AMD EPYC 9755).", "PBEsol single point, with a search for lower electronic states, in the DFT code, 4 runs (107 to 108 atoms): 197 to 263 s each on 8 vCPUs (AMD EPYC, AMD EPYC 9755).", "RPBE single point, with a search for lower electronic states, in the DFT code, 4 runs (107 to 108 atoms): 258 to 411 s each on 8 vCPUs (AMD EPYC, AMD EPYC 9755)."]}